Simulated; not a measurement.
{"series": "Si in place of the Ga on the dangling bonds in a stack of SiO₂ on the polar faces of GaN", "what_changes": "the site", "about": "These values are gathered from the members' own records, and the series may have further members that aren't given here. A pair of members is compared in the methods that have both. The methods disagree on it if two put it in opposite orders, each by more than any stated margin, and it's otherwise too close to tell if one is within that margin. Signs are counted likewise. A percentage is null where the mean size is within the margin. Agreement between methods doesn't show that they're right.", "quantities": [{"quantity": "the energy that passivation takes up, in eV, with atoms exchanged with their elements and the Fermi level at mid-gap in GaN", "methods_and_checks": ["Plane-wave PAW DFT, with waves that fade out about a cutoff of 510 eV and end at 561, the one k-point (¼, ¼, ¼) and 0.01 eV of Gaussian smearing. The meta-GGA r²SCAN and the screened hybrid HSE06 each relaxed all the atoms, at a fixed lattice. The learned potential PET-MAD proposed the forms. Each defect is in its lowest held charge, and a group such as OH is whole unless a note says otherwise. A layer's band edges are calculated apart, in the same functional on a k-mesh, and lined up by the potential at its inner atoms. They are the bulk material's, and lack a thin layer's confinement, though a monolayer's are those of the lone sheet. A crystal's have r²SCAN's shift from spin–orbit coupling, which nothing else has, and a glass's lie in the tails of its bands. Against 10 measured activation energies of H₂'s reaction with dangling bonds and of the H's loss, with zero-point terms, HSE06 was 0.35 eV off on average (16% of their size). That missed our marks, but beat predicting no change between like cases. The others' mean misses were: HISS 0.36 eV (17%), r²SCAN 0.39 eV (18%). At the Si and Ge of a channel, its barriers counted from H₂ in the gas were on average 0.33 eV too low (21%), and its energies to free an H atom 0.48 eV too high (18%). Some of the measured barriers count from H₂ dissolved in the oxide, which could move that first error by 0.1 eV (6%) either way. Those are all in Si, SiGe, SiC or SiO₂, and no other material's, passivant's or step's energy was checked. r²SCAN's anharmonic X–H stretches were on average 2.6% from 12 measured ones, some of them on free surfaces. That failed our check, as it did no better between like cases than predicting no change. Against 10 measured levels of dangling bonds at Si and SiC under SiO₂, HSE06 was 0.58 eV off on average (28% of the gap). That failed our check, as it did no better between like cases than predicting no change. On Si its +1/0 levels were on average 0.31 eV too low (28%), and its 0/−1 levels 0.13 eV too high (12%). On SiC those of a C adatom over a second-layer C, which may not be the measured centre, were 2.01 eV too high (62%). On the hollow site, which was tried afterwards, its +1/0 level was 0.43 eV too low (13%), and its 0/−1 level 0.92 eV too high (28%). Against 46 measured levels of main-group defects in bulk crystals, placed in the middle of such stacks' channels, HSE06 gave a value for 43, and was 0.13 eV off on average (7% of the gap). That missed our marks, but beat predicting no change between like cases. Against 24 measured levels of transition metals placed likewise, HSE06 was 0.18 eV off on average (13% of the gap). That passed our check. Against 9 measured levels in insulators, which are less surely assigned, HSE06 gave a value for 7, and was 0.54 eV off on average (8% of the insulator's calculated gap), mostly too low. That missed our marks, but beat predicting no change between like cases. Against 36 measured valence offsets at insulators, HSE06 was 0.73 eV off on average (36% of their size), mostly too low. That missed our marks, but beat predicting no change between like cases. HSE06's isotropic hyperfine couplings were a median of 22% from 9 measured ones. That missed our marks, but beat predicting no change between like cases. For SiO₂ on the polar faces of GaN, the HSE06 barrier for holes from GaN into amorphous SiO₂, at its (0001) face, is 1.16 eV (53%) under the median of 4 laboratories' measurements, which span 1.4 eV. For SiO₂ on the polar faces of GaN, the HSE06 barrier for holes from GaN into amorphous SiO₂, at its (000-1) face, is 1.60 eV (60%) under the median of 2 laboratories' measurements, which span 1.1 eV. For SiO₂ on the polar faces of GaN, the HSE06 barrier for electrons from GaN into amorphous SiO₂, at its (0001) face, is 0.31 eV (11%) over one laboratory's measurement. For SiO₂ on the polar faces of GaN, the HSE06 barrier for electrons from GaN into amorphous SiO₂, at its (000-1) face, is 1.10 eV (52%) over one laboratory's measurement."], "members": [{"member": "a dangling bond on Ga, backed by three N, at H155, 0.7 Å into the GaN from interface 1, the Ga face, (0001), of GaN under SiO₂", "note": "At mid-gap HSE06 has the charge +1 when bare, and +2 with the passivant.", "HSE06": -0.5, "HISS": -0.44, "r²SCAN": -0.36}, {"member": "a dangling bond on Ga, backed by three N, at H156, 0.6 Å into the GaN from interface 1, the Ga face, (0001), of GaN under SiO₂", "note": "At mid-gap HSE06 has the charge +1 when bare, and +2 with the passivant.", "HSE06": -0.32, "HISS": -0.24, "r²SCAN": -0.2}], "agreement": {"margin": 0.05, "all methods": {"on_each_member's_sign": {"agree": 2, "disagree": 0}, "on_each_pair's_order": {"agree": 1, "disagree": 0}}, "HISS against HSE06": {"on_each_member's_sign": {"agree": 2, "disagree": 0}, "on_each_pair's_order": {"agree": 1, "disagree": 0}, "mean_difference": 0.07, "mean_absolute_difference_as_percent_of_the_mean_size": 17.1, "mean_absolute_difference_in_changes_between_members_as_percent_of_their_mean_size": 11.1}, "r²SCAN against HSE06": {"on_each_member's_sign": {"agree": 2, "disagree": 0}, "on_each_pair's_order": {"agree": 1, "disagree": 0}, "mean_difference": 0.13, "mean_absolute_difference_as_percent_of_the_mean_size": 31.7, "mean_absolute_difference_in_changes_between_members_as_percent_of_their_mean_size": 11.1}}}, {"quantity": "the level +2/+1 with the passivant, in eV over the valence edge of GaN", "methods_and_checks": ["Plane-wave PAW DFT, with waves that fade out about a cutoff of 510 eV and end at 561, the one k-point (¼, ¼, ¼) and 0.01 eV of Gaussian smearing. The meta-GGA r²SCAN and the screened hybrid HSE06 each relaxed all the atoms, at a fixed lattice. The learned potential PET-MAD proposed the forms. Each defect is in its lowest held charge, and a group such as OH is whole unless a note says otherwise. A layer's band edges are calculated apart, in the same functional on a k-mesh, and lined up by the potential at its inner atoms. They are the bulk material's, and lack a thin layer's confinement, though a monolayer's are those of the lone sheet. A crystal's have r²SCAN's shift from spin–orbit coupling, which nothing else has, and a glass's lie in the tails of its bands. Against 10 measured activation energies of H₂'s reaction with dangling bonds and of the H's loss, with zero-point terms, HSE06 was 0.35 eV off on average (16% of their size). That missed our marks, but beat predicting no change between like cases. The others' mean misses were: HISS 0.36 eV (17%), r²SCAN 0.39 eV (18%). At the Si and Ge of a channel, its barriers counted from H₂ in the gas were on average 0.33 eV too low (21%), and its energies to free an H atom 0.48 eV too high (18%). Some of the measured barriers count from H₂ dissolved in the oxide, which could move that first error by 0.1 eV (6%) either way. Those are all in Si, SiGe, SiC or SiO₂, and no other material's, passivant's or step's energy was checked. r²SCAN's anharmonic X–H stretches were on average 2.6% from 12 measured ones, some of them on free surfaces. That failed our check, as it did no better between like cases than predicting no change. Against 10 measured levels of dangling bonds at Si and SiC under SiO₂, HSE06 was 0.58 eV off on average (28% of the gap). That failed our check, as it did no better between like cases than predicting no change. On Si its +1/0 levels were on average 0.31 eV too low (28%), and its 0/−1 levels 0.13 eV too high (12%). On SiC those of a C adatom over a second-layer C, which may not be the measured centre, were 2.01 eV too high (62%). On the hollow site, which was tried afterwards, its +1/0 level was 0.43 eV too low (13%), and its 0/−1 level 0.92 eV too high (28%). Against 46 measured levels of main-group defects in bulk crystals, placed in the middle of such stacks' channels, HSE06 gave a value for 43, and was 0.13 eV off on average (7% of the gap). That missed our marks, but beat predicting no change between like cases. Against 24 measured levels of transition metals placed likewise, HSE06 was 0.18 eV off on average (13% of the gap). That passed our check. Against 9 measured levels in insulators, which are less surely assigned, HSE06 gave a value for 7, and was 0.54 eV off on average (8% of the insulator's calculated gap), mostly too low. That missed our marks, but beat predicting no change between like cases. Against 36 measured valence offsets at insulators, HSE06 was 0.73 eV off on average (36% of their size), mostly too low. That missed our marks, but beat predicting no change between like cases. HSE06's isotropic hyperfine couplings were a median of 22% from 9 measured ones. That missed our marks, but beat predicting no change between like cases. For SiO₂ on the polar faces of GaN, the HSE06 barrier for holes from GaN into amorphous SiO₂, at its (0001) face, is 1.16 eV (53%) under the median of 4 laboratories' measurements, which span 1.4 eV. For SiO₂ on the polar faces of GaN, the HSE06 barrier for holes from GaN into amorphous SiO₂, at its (000-1) face, is 1.60 eV (60%) under the median of 2 laboratories' measurements, which span 1.1 eV. For SiO₂ on the polar faces of GaN, the HSE06 barrier for electrons from GaN into amorphous SiO₂, at its (0001) face, is 0.31 eV (11%) over one laboratory's measurement. For SiO₂ on the polar faces of GaN, the HSE06 barrier for electrons from GaN into amorphous SiO₂, at its (000-1) face, is 1.10 eV (52%) over one laboratory's measurement."], "members": [{"member": "a dangling bond on Ga, backed by three N, at H155, 0.7 Å into the GaN from interface 1, the Ga face, (0001), of GaN under SiO₂", "HSE06": 1.94, "HISS": 2.33, "TASK": 1.51, "r²SCAN": 1.28}, {"member": "a dangling bond on Ga, backed by three N, at H156, 0.6 Å into the GaN from interface 1, the Ga face, (0001), of GaN under SiO₂", "HSE06": 1.92, "HISS": 2.32, "TASK": 1.48, "r²SCAN": 1.26}], "agreement": {"margin": 0.05, "HISS against HSE06": {"on_each_member's_sign": {"agree": 2, "disagree": 0}, "on_each_pair's_order": {"agree": 0, "disagree": 0, "too_close_to_tell": 1}, "mean_difference": 0.395, "mean_absolute_difference_as_percent_of_the_mean_size": 20.5, "mean_absolute_difference_in_changes_between_members_as_percent_of_their_mean_size": null}, "TASK against HSE06": {"on_each_member's_sign": {"agree": 2, "disagree": 0}, "on_each_pair's_order": {"agree": 0, "disagree": 0, "too_close_to_tell": 1}, "mean_difference": -0.435, "mean_absolute_difference_as_percent_of_the_mean_size": 22.5, "mean_absolute_difference_in_changes_between_members_as_percent_of_their_mean_size": null}, "r²SCAN against HSE06": {"on_each_member's_sign": {"agree": 2, "disagree": 0}, "on_each_pair's_order": {"agree": 0, "disagree": 0, "too_close_to_tell": 1}, "mean_difference": -0.66, "mean_absolute_difference_as_percent_of_the_mean_size": 34.2, "mean_absolute_difference_in_changes_between_members_as_percent_of_their_mean_size": null}}}, {"quantity": "the level +1/0 with the passivant, in eV over the valence edge of GaN", "methods_and_checks": ["Plane-wave PAW DFT, with waves that fade out about a cutoff of 510 eV and end at 561, the one k-point (¼, ¼, ¼) and 0.01 eV of Gaussian smearing. The meta-GGA r²SCAN and the screened hybrid HSE06 each relaxed all the atoms, at a fixed lattice. The learned potential PET-MAD proposed the forms. Each defect is in its lowest held charge, and a group such as OH is whole unless a note says otherwise. A layer's band edges are calculated apart, in the same functional on a k-mesh, and lined up by the potential at its inner atoms. They are the bulk material's, and lack a thin layer's confinement, though a monolayer's are those of the lone sheet. A crystal's have r²SCAN's shift from spin–orbit coupling, which nothing else has, and a glass's lie in the tails of its bands. Against 10 measured activation energies of H₂'s reaction with dangling bonds and of the H's loss, with zero-point terms, HSE06 was 0.35 eV off on average (16% of their size). That missed our marks, but beat predicting no change between like cases. The others' mean misses were: HISS 0.36 eV (17%), r²SCAN 0.39 eV (18%). At the Si and Ge of a channel, its barriers counted from H₂ in the gas were on average 0.33 eV too low (21%), and its energies to free an H atom 0.48 eV too high (18%). Some of the measured barriers count from H₂ dissolved in the oxide, which could move that first error by 0.1 eV (6%) either way. Those are all in Si, SiGe, SiC or SiO₂, and no other material's, passivant's or step's energy was checked. r²SCAN's anharmonic X–H stretches were on average 2.6% from 12 measured ones, some of them on free surfaces. That failed our check, as it did no better between like cases than predicting no change. Against 10 measured levels of dangling bonds at Si and SiC under SiO₂, HSE06 was 0.58 eV off on average (28% of the gap). That failed our check, as it did no better between like cases than predicting no change. On Si its +1/0 levels were on average 0.31 eV too low (28%), and its 0/−1 levels 0.13 eV too high (12%). On SiC those of a C adatom over a second-layer C, which may not be the measured centre, were 2.01 eV too high (62%). On the hollow site, which was tried afterwards, its +1/0 level was 0.43 eV too low (13%), and its 0/−1 level 0.92 eV too high (28%). Against 46 measured levels of main-group defects in bulk crystals, placed in the middle of such stacks' channels, HSE06 gave a value for 43, and was 0.13 eV off on average (7% of the gap). That missed our marks, but beat predicting no change between like cases. Against 24 measured levels of transition metals placed likewise, HSE06 was 0.18 eV off on average (13% of the gap). That passed our check. Against 9 measured levels in insulators, which are less surely assigned, HSE06 gave a value for 7, and was 0.54 eV off on average (8% of the insulator's calculated gap), mostly too low. That missed our marks, but beat predicting no change between like cases. Against 36 measured valence offsets at insulators, HSE06 was 0.73 eV off on average (36% of their size), mostly too low. That missed our marks, but beat predicting no change between like cases. HSE06's isotropic hyperfine couplings were a median of 22% from 9 measured ones. That missed our marks, but beat predicting no change between like cases. For SiO₂ on the polar faces of GaN, the HSE06 barrier for holes from GaN into amorphous SiO₂, at its (0001) face, is 1.16 eV (53%) under the median of 4 laboratories' measurements, which span 1.4 eV. For SiO₂ on the polar faces of GaN, the HSE06 barrier for holes from GaN into amorphous SiO₂, at its (000-1) face, is 1.60 eV (60%) under the median of 2 laboratories' measurements, which span 1.1 eV. For SiO₂ on the polar faces of GaN, the HSE06 barrier for electrons from GaN into amorphous SiO₂, at its (0001) face, is 0.31 eV (11%) over one laboratory's measurement. For SiO₂ on the polar faces of GaN, the HSE06 barrier for electrons from GaN into amorphous SiO₂, at its (000-1) face, is 1.10 eV (52%) over one laboratory's measurement."], "members": [{"member": "a dangling bond on Ga, backed by three N, at H155, 0.7 Å into the GaN from interface 1, the Ga face, (0001), of GaN under SiO₂", "HSE06": 2.88, "HISS": 3.49, "TASK": 2.68, "r²SCAN": 2.35}, {"member": "a dangling bond on Ga, backed by three N, at H156, 0.6 Å into the GaN from interface 1, the Ga face, (0001), of GaN under SiO₂", "HSE06": 2.72, "HISS": 3.3, "TASK": 2.49, "r²SCAN": 2.18}], "agreement": {"margin": 0.05, "HISS against HSE06": {"on_each_member's_sign": {"agree": 2, "disagree": 0}, "on_each_pair's_order": {"agree": 1, "disagree": 0}, "mean_difference": 0.595, "mean_absolute_difference_as_percent_of_the_mean_size": 21.2, "mean_absolute_difference_in_changes_between_members_as_percent_of_their_mean_size": 18.8}, "TASK against HSE06": {"on_each_member's_sign": {"agree": 2, "disagree": 0}, "on_each_pair's_order": {"agree": 1, "disagree": 0}, "mean_difference": -0.215, "mean_absolute_difference_as_percent_of_the_mean_size": 7.7, "mean_absolute_difference_in_changes_between_members_as_percent_of_their_mean_size": 18.8}, "r²SCAN against HSE06": {"on_each_member's_sign": {"agree": 2, "disagree": 0}, "on_each_pair's_order": {"agree": 1, "disagree": 0}, "mean_difference": -0.535, "mean_absolute_difference_as_percent_of_the_mean_size": 19.1, "mean_absolute_difference_in_changes_between_members_as_percent_of_their_mean_size": 6.3}}}]}